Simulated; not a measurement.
{"formula": "La3Ir2Ga2", "space_group": "Pbcm", "property": "Mössbauer parameters", "of": {"nucleus": "193Ir"}, "method": {"name": "r²SCAN", "program": "dft", "known_error": "These runs use's own PAW data, which differ from the ground state's."}, "notes": ["Spin–orbit coupling is left out, which can move the gradients at and beside Ir. In our tests it moved some heavy elements' by next to nothing, and Bi's in Bi₂Se₃ by over half."], "values": {"sites": {"Ir": {"isomer_shift_mm_per_s": 1.26, "quadrupole_splitting_mm_per_s": 6.19, "Vzz_1e21_V_per_m2": 39.7, "asymmetry": 0.26, "Vzz_axis": "at 86° to its shortest bond (to Ga)"}}}, "structure": {"cell": {"a": 5.822, "b": 8.202, "c": 13.813}, "sites": [["La", "4d", 0.1266, 0.2418, 0.25], ["La", "8e", 0.3483, 0.6012, 0.0966], ["Ir", "8e", 0.1434, 0.5298, 0.5904], ["Ga", "4c", 0.1202, 0.25, 0], ["Ga", "4d", 0.3609, 0.896, 0.25]], "relaxed_in": "r²SCAN", "starting_structure": "a calculated one from the Alexandria database"}, "ground_state": {"method": "r²SCAN", "program": "dft", "energy_above_hull_meV_per_atom": 0, "magnetic_order": "none"}, "notes_on_the_results": {"notes": ["The parameters are for atoms at rest. Velocities are for the γ ray of 73 keV. The splitting has the sign of eQVzz, for the ground level's tabulated quadrupole moment Q of +751 mb (Stone, IAEA, INDC(NDS)-0833, 2021).", "By Löwdin's projections in the DFT code, Ir's d orbitals hold 8.07 electrons, and dxy + dx²−y² − (dxz + dyz)/2 − dz² is −0.11, with z along the axis of Vzz. These counts move charge from anions to cations, so they compare only between sites with like neighbours, and to about 0.03 electron. A positive imbalance makes Vzz more positive, but uneven p orbitals, which aren't counted, often outweigh it.", "The isomer shift is against Ir metal, from the density at the nucleus by a straight line that is fitted to the measured shifts of 7 sites. So few sites make the known error itself unsure, and five of them are complex ions, which we calculated in salts of our own choice."]}, "run_times": {"this_property": ["r²SCAN single point with electric field gradients (28 atoms, 150 k-points): 3.8 min on 4 vCPUs (Intel Xeon).", "r²SCAN single point with electric field gradients on a coarser k-mesh as a check (28 atoms, 105 k-points): 2.8 min on 4 vCPUs (Intel Xeon).", "r²SCAN single point (28 atoms, 140 k-points): 68 s on 16 vCPUs (Intel Xeon).", "Together these used 44 vCPU-minutes."]}}